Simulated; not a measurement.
{"formula": "K2TlF5", "space_group": "Pnma", "property": "orbital make-up of the electronic states", "method": {"name": "r²SCAN, with Löwdin's projections of the states", "program": "our DFT code", "known_error": "In our tests on 61 crystals, our DFT code and VASP agreed within 0.05 eV on a centre and 1 point on a share nine times in ten, but another choice of orbitals often changes a share by 10 to 60% of itself, and typically moves a centre by 0.1 eV, or by 0.3 for an early metal's d and 0.7 for a metal's p."}, "notes": ["Our DFT code projects the states on free atoms' orbitals, made orthogonal by Löwdin's method, and our own script averages over energy, so counts and shares are approximate.", "A shell's centre is the mean energy of the middle 80% of its filled states, over all its element's atoms, and its marks are the means around their 10% and 90% points. Its count includes its share of the bonds, so a formally empty shell has one too.", "What a shell has below the lowest energy that is counted, as in the 2s bands of N, O and F, is left out, so its count can be short.", "Energies are from the valence-band top, and states are counted down to −12 eV, or −17 for K 3p and Tl 6s. A shell may have gaps between its marks, so its centre is a mean and needn't be a level. Weight in a distant band can pull a mark far out, and the centre too.", "The shares of the highest filled and the lowest empty state are means over any states that are degenerate with them. Those within 0.3 eV can differ, since a flatter band nearby can outweigh that state.", "The rest of the states lies in shells that aren't named, such as most elements' outer s, or in no orbital, as between the atoms. Most metals' empty p shells aren't projected on, so their neighbours' counts and shares take in part of that weight.", "These states are calculated without spin–orbit coupling, which would split Tl 6p.", "The remaining notes are on the crystal's structure and ground state.", "The gap of a halide in r²SCAN is typically 25 to 35% too narrow, by our tests."], "values": {"filled_shells": {"K 3p": {"electrons_per_atom": 6.0, "centre_eV": -9.17, "lower_mark_eV": -9.3, "upper_mark_eV": -9.0}, "Tl 6s": {"electrons_per_atom": 0.7, "centre_eV": -4.07, "lower_mark_eV": -4.4, "upper_mark_eV": -3.7}, "Tl 6p": {"electrons_per_atom": 0.5, "centre_eV": -2.02, "lower_mark_eV": -3.4, "upper_mark_eV": -1.3}, "F 2p": {"electrons_per_atom": 5.7, "centre_eV": -0.91, "lower_mark_eV": -2.7, "upper_mark_eV": -0.1}}, "shares_within_0.3_eV_of_the_valence_band_top_percent": {"F 2p": 96, "the rest": 4}, "shares_within_0.3_eV_of_the_conduction_band_bottom_percent": {"Tl 6s": 42, "F 2p": 28, "Tl 6p": 1, "the rest": 29}, "shares_of_the_highest_filled_state_percent": {"F 2p": 96, "the rest": 4}, "shares_of_the_lowest_empty_state_percent": {"Tl 6s": 39, "F 2p": 26, "the rest": 35}}, "structure": {"cell": {"a": 10.594, "b": 7.273, "c": 6.536}, "sites": [["K", "8d", 0.1696, 0.0047, 0.0463], ["Tl", "4c", 0.0028, 0.25, 0.5648], ["F", "4c", 0.0117, 0.25, 0.8987], ["F", "4c", 0.1698, 0.25, 0.3788], ["F", "4c", 0.305, 0.25, 0.843], ["F", "8d", 0.0747, 0.5389, 0.6581]], "relaxed_in": "r²SCAN", "starting_structure": "a calculated one from the Alexandria database"}, "ground_state": {"method": "r²SCAN", "program": "our DFT code", "energy_above_hull_meV_per_atom": 0, "magnetic_order": "none"}, "notes_on_the_results": {"notes": ["The highest energy at which K 3p holds most of the states is −8.93 eV, and the next band begins 0.50 eV above that."]}, "run_times": {"this_property": ["Our DFT code, r²SCAN single point with density of states (32 atoms, 48 k-points, 432-point k-mesh for the density of states): 72 s on 16 vCPUs (Intel Xeon)."]}}